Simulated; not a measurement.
{"material": "amorphous La₂O₃ on 4H-SiC", "family": "amorphous insulators on GaN and silicon carbide", "design": {"channel": "4H-SiC", "host": "La", "guest": null, "share": 0.2, "nitrogen": 0}, "what": "one periodic stack of amorphous La₂O₃ and 4H-SiC(0001), with two interfaces", "formula": "La34C120H24O63Si120", "method": "Quenched from the melt with the learned potential PET-MAD, and partly relaxed in r²SCAN with the channel's inner planes held. The barriers use this stack's line-up, HSE06 edges for the channel, and dielectric-dependent PBE0 edges for the vibrating glass. The channel is two mirrored halves, whose backs are capped with hydrogen and face each other across a gap.", "check_against_measurements": {"summary": "Barriers for holes were compared with 18 photoemission values from three groups, mostly of simple oxides on GaN. A change of insulator within one group's values was 0.63 eV off, against 1.03 eV for predicting no change, but among the metal oxides alone it was hardly better than predicting no change. Barriers for electrons failed the same check (1.6 eV off, no better than no change), and oxynitrides, the interface's own dipole and the other properties are unchecked.", "properties": {"barrier for holes": {"bar": "missed, with an error in a change of 0.63 eV, where 0.5 was allowed and predicting no change gives 1.03", "least_change_taken_as_resolved": "0.65 eV"}}, "failed": {"barrier for electrons": "an error in a change of 1.63 eV, against a bar of 0.50 and 1.60 for predicting no change"}}, "caveats": ["The hybrid's gaps of these glasses can miss those of real films by about 2 eV either way. Silica's is 9.9 eV against a measured 8.9 (Afanas'ev and Stesmans, 2000), and MgO's barriers on GaN are 2.3 eV for holes and 0.1 for electrons, against a measured 1.2 and 2.8 (Supardan and colleagues, 2019)."], "caution": "Some of these results are doubtful; see the notes after them.", "quench_ps": 13.8, "barriers_ev": {"electrons": 0.305, "holes": 1.624}, "r2scan_gap_at_one_k_point_ev": 1.615, "largest_force_left_ev_angstrom": 0.07, "structure_from_learned_potential": {"lattice_angstrom": [[9.228, 5.328, 0.0], [-9.228, 5.328, 0.0], [0.0, 0.0, 46.506]], "sites_fractional": [["Si", 0.0095, 0.5079, 0.5902], ["Si", 0.1662, 0.837, 0.5907], ["Si", 0.0038, 0.0095, 0.5893], ["Si", 0.1687, 0.3364, 0.5843], ["Si", 0.3393, 0.6663, 0.5895], ["Si", 0.3366, 0.1688, 0.5902], ["Si", 0.5031, 0.4997, 0.5892], ["Si", 0.6707, 0.8403, 0.59], ["Si", 0.4961, 0.9969, 0.59], ["Si", 0.6671, 0.332, 0.5905], ["Si", 0.8345, 0.6708, 0.5916], ["Si", 0.838, 0.1726, 0.5901], ["C", 0.1731, 0.6726, 0.5763], ["C", 0.3327, 0.0013, 0.5762], ["C", 0.1711, 0.1698, 0.5747], ["C", 0.3379, 0.5018, 0.5746], ["C", 0.5023, 0.8346, 0.5757], ["C", 0.5029, 0.334, 0.5758], ["C", 0.6687, 0.6701, 0.5767], ["C", 0.8363, 0.0056, 0.5757], ["C", 0.6666, 0.1655, 0.5765], ["C", 0.8367, 0.5032, 0.5774], ["C", 0.9998, 0.8371, 0.5768], ["C", 0.0019, 0.3384, 0.5753], ["Si", 0.1678, 0.6681, 0.5356], ["Si", 0.3331, 0.0001, 0.5356], ["Si", 0.1675, 0.167, 0.5345], ["Si", 0.3341, 0.5003, 0.5344], ["Si", 0.5004, 0.8337, 0.5354], ["Si", 0.5006, 0.3331, 0.5354], ["Si", 0.6673, 0.6673, 0.5358], ["Si", 0.8334, 0.0007, 0.5353], ["Si", 0.6663, 0.1661, 0.5358], ["Si", 0.8338, 0.5008, 0.5362], ["Si", 0.9996, 0.8336, 0.5358], ["Si", 0.9998, 0.3341, 0.5348], ["C", 0.1667, 0.5, 0.5217], ["C", 0.3333, 0.8333, 0.5217], ["C", 0.1667, 1.0, 0.5217], ["C", 0.3333, 0.3333, 0.5217], ["C", 0.5, 0.6667, 0.5217], ["C", 0.5, 0.1667, 0.5217], ["C", 0.6667, 0.5, 0.5217], ["C", 0.8333, 0.8333, 0.5217], ["C", 0.6667, 1.0, 0.5217], ["C", 0.8333, 0.3333, 0.5217], ["C", 0.0, 0.6667, 0.5217], ["C", 0.0, 0.1667, 0.5217], ["Si", 0.1667, 0.5, 0.481], ["Si", 0.3333, 0.8333, 0.481], ["Si", 0.1667, 1.0, 0.481], ["Si", 0.3333, 0.3333, 0.481], ["Si", 0.5, 0.6667, 0.481], ["Si", 0.5, 0.1667, 0.481], ["Si", 0.6667, 0.5, 0.481], ["Si", 0.8333, 0.8333, 0.481], ["Si", 0.6667, 1.0, 0.481], ["Si", 0.8333, 0.3333, 0.481], ["Si", 0.0, 0.6667, 0.481], ["Si", 0.0, 0.1667, 0.481], ["C", 0.1667, 0.6667, 0.4674], ["C", 0.3333, 0.0, 0.4674], ["C", 0.1667, 0.1667, 0.4674], ["C", 0.3333, 0.5, 0.4674], ["C", 0.5, 0.8333, 0.4674], ["C", 0.5, 0.3333, 0.4674], ["C", 0.6667, 0.6667, 0.4674], ["C", 0.8333, 0.0, 0.4674], ["C", 0.6667, 0.1667, 0.4674], ["C", 0.8333, 0.5, 0.4674], ["C", 0.0, 0.8333, 0.4674], ["C", 0.0, 0.3333, 0.4674], ["Si", 0.1667, 0.6667, 0.4268], ["Si", 0.3333, 0.0, 0.4268], ["Si", 0.1667, 0.1667, 0.4268], ["Si", 0.3333, 0.5, 0.4268], ["Si", 0.5, 0.8333, 0.4268], ["Si", 0.5, 0.3333, 0.4268], ["Si", 0.6667, 0.6667, 0.4268], ["Si", 0.8333, 0.0, 0.4268], ["Si", 0.6667, 0.1667, 0.4268], ["Si", 0.8333, 0.5, 0.4268], ["Si", 0.0, 0.8333, 0.4268], ["Si", 0.0, 0.3333, 0.4268], ["C", 1.0, 0.5, 0.4134], ["C", 0.1667, 0.8333, 0.4134], ["C", 0.0, 0.0, 0.4134], ["C", 0.1667, 0.3333, 0.4134], ["C", 0.3333, 0.6667, 0.4134], ["C", 0.3333, 0.1667, 0.4134], ["C", 0.5, 0.5, 0.4134], ["C", 0.6667, 0.8333, 0.4134], ["C", 0.5, 1.0, 0.4134], ["C", 0.6667, 0.3333, 0.4134], ["C", 0.8333, 0.6667, 0.4134], ["C", 0.8333, 0.1667, 0.4134], ["Si", 1.0, 0.5, 0.3727], ["Si", 0.1667, 0.8333, 0.3727], ["Si", 0.0, 0.0, 0.3727], ["Si", 0.1667, 0.3333, 0.3727], ["Si", 0.3333, 0.6667, 0.3727], ["Si", 0.3333, 0.1667, 0.3727], ["Si", 0.5, 0.5, 0.3727], ["Si", 0.6667, 0.8333, 0.3727], ["Si", 0.5, 1.0, 0.3727], ["Si", 0.6667, 0.3333, 0.3727], ["Si", 0.8333, 0.6667, 0.3727], ["Si", 0.8333, 0.1667, 0.3727], ["C", 0.1667, 0.6667, 0.3591], ["C", 0.3333, 0.0, 0.3591], ["C", 0.1667, 0.1667, 0.3591], ["C", 0.3333, 0.5, 0.3591], ["C", 0.5, 0.8333, 0.3591], ["C", 0.5, 0.3333, 0.3591], ["C", 0.6667, 0.6667, 0.3591], ["C", 0.8333, 0.0, 0.3591], ["C", 0.6667, 0.1667, 0.3591], ["C", 0.8333, 0.5, 0.3591], ["C", 0.0, 0.8333, 0.3591], ["C", 0.0, 0.3333, 0.3591], ["H", 0.1667, 0.6667, 0.3361], ["H", 0.3333, 0.0, 0.3361], ["H", 0.1667, 0.1667, 0.3361], ["H", 0.3333, 0.5, 0.3361], ["H", 0.5, 0.8333, 0.3361], ["H", 0.5, 0.3333, 0.3361], ["H", 0.6667, 0.6667, 0.3361], ["H", 0.8333, 0.0, 0.3361], ["H", 0.6667, 0.1667, 0.3361], ["H", 0.8333, 0.5, 0.3361], ["H", 0.0, 0.8333, 0.3361], ["H", 0.0, 0.3333, 0.3361], ["Si", 0.0002, 0.5031, 0.9995], ["Si", 0.1666, 0.8349, 0.9984], ["Si", 0.9939, 0.0038, 0.0003], ["Si", 0.1619, 0.3324, 0.9989], ["Si", 0.3314, 0.6673, 0.9988], ["Si", 0.3231, 0.1631, 0.0002], ["Si", 0.4956, 0.4963, 0.9988], ["Si", 0.6635, 0.8377, 0.0001], ["Si", 0.4996, 0.0063, 0.9987], ["Si", 0.6711, 0.3392, 0.9998], ["Si", 0.8306, 0.6715, 0.9986], ["Si", 0.8317, 0.1693, 0.0044], ["C", 0.1662, 0.6687, 0.013], ["C", 0.3315, 0.0007, 0.0132], ["C", 0.1614, 0.1678, 0.014], ["C", 0.3306, 0.4996, 0.0126], ["C", 0.4967, 0.8368, 0.0128], ["C", 0.4976, 0.331, 0.0126], ["C", 0.6623, 0.6675, 0.0127], ["C", 0.8291, 0.0003, 0.0151], ["C", 0.6642, 0.17, 0.0139], ["C", 0.8344, 0.5059, 0.0132], ["C", 0.9992, 0.8367, 0.0124], ["C", 0.9997, 0.3371, 0.0141], ["Si", 0.1667, 0.6673, 0.0537], ["Si", 0.333, 0.9997, 0.0538], ["Si", 0.1659, 0.167, 0.0542], ["Si", 0.3329, 0.4999, 0.0535], ["Si", 0.499, 0.8338, 0.0536], ["Si", 0.4996, 0.3329, 0.0536], ["Si", 0.6658, 0.6666, 0.0536], ["Si", 0.8327, 0.9999, 0.055], ["Si", 0.6661, 0.167, 0.0545], ["Si", 0.8337, 0.5015, 0.0538], ["Si", 0.0001, 0.8338, 0.0535], ["Si", 0.0002, 0.3341, 0.0545], ["C", 0.1667, 0.5, 0.0676], ["C", 0.3333, 0.8333, 0.0676], ["C", 0.1667, 1.0, 0.0676], ["C", 0.3333, 0.3333, 0.0676], ["C", 0.5, 0.6667, 0.0676], ["C", 0.5, 0.1667, 0.0676], ["C", 0.6667, 0.5, 0.0676], ["C", 0.8333, 0.8333, 0.0676], ["C", 0.6667, 1.0, 0.0676], ["C", 0.8333, 0.3333, 0.0676], ["C", 0.0, 0.6667, 0.0676], ["C", 0.0, 0.1667, 0.0676], ["Si", 0.1667, 0.5, 0.1083], ["Si", 0.3333, 0.8333, 0.1083], ["Si", 0.1667, 1.0, 0.1083], ["Si", 0.3333, 0.3333, 0.1083], ["Si", 0.5, 0.6667, 0.1083], ["Si", 0.5, 0.1667, 0.1083], ["Si", 0.6667, 0.5, 0.1083], ["Si", 0.8333, 0.8333, 0.1083], ["Si", 0.6667, 1.0, 0.1083], ["Si", 0.8333, 0.3333, 0.1083], ["Si", 0.0, 0.6667, 0.1083], ["Si", 0.0, 0.1667, 0.1083], ["C", 0.1667, 0.6667, 0.1218], ["C", 0.3333, 0.0, 0.1218], ["C", 0.1667, 0.1667, 0.1218], ["C", 0.3333, 0.5, 0.1218], ["C", 0.5, 0.8333, 0.1218], ["C", 0.5, 0.3333, 0.1218], ["C", 0.6667, 0.6667, 0.1218], ["C", 0.8333, 0.0, 0.1218], ["C", 0.6667, 0.1667, 0.1218], ["C", 0.8333, 0.5, 0.1218], ["C", 0.0, 0.8333, 0.1218], ["C", 0.0, 0.3333, 0.1218], ["Si", 0.1667, 0.6667, 0.1624], ["Si", 0.3333, 0.0, 0.1624], ["Si", 0.1667, 0.1667, 0.1624], ["Si", 0.3333, 0.5, 0.1624], ["Si", 0.5, 0.8333, 0.1624], ["Si", 0.5, 0.3333, 0.1624], ["Si", 0.6667, 0.6667, 0.1624], ["Si", 0.8333, 0.0, 0.1624], ["Si", 0.6667, 0.1667, 0.1624], ["Si", 0.8333, 0.5, 0.1624], ["Si", 0.0, 0.8333, 0.1624], ["Si", 0.0, 0.3333, 0.1624], ["C", 1.0, 0.5, 0.1758], ["C", 0.1667, 0.8333, 0.1758], ["C", 0.0, 0.0, 0.1758], ["C", 0.1667, 0.3333, 0.1758], ["C", 0.3333, 0.6667, 0.1758], ["C", 0.3333, 0.1667, 0.1758], ["C", 0.5, 0.5, 0.1758], ["C", 0.6667, 0.8333, 0.1758], ["C", 0.5, 1.0, 0.1758], ["C", 0.6667, 0.3333, 0.1758], ["C", 0.8333, 0.6667, 0.1758], ["C", 0.8333, 0.1667, 0.1758], ["Si", 1.0, 0.5, 0.2166], ["Si", 0.1667, 0.8333, 0.2166], ["Si", 0.0, 0.0, 0.2166], ["Si", 0.1667, 0.3333, 0.2166], ["Si", 0.3333, 0.6667, 0.2166], ["Si", 0.3333, 0.1667, 0.2166], ["Si", 0.5, 0.5, 0.2166], ["Si", 0.6667, 0.8333, 0.2166], ["Si", 0.5, 1.0, 0.2166], ["Si", 0.6667, 0.3333, 0.2166], ["Si", 0.8333, 0.6667, 0.2166], ["Si", 0.8333, 0.1667, 0.2166], ["C", 0.1667, 0.6667, 0.2301], ["C", 0.3333, 0.0, 0.2301], ["C", 0.1667, 0.1667, 0.2301], ["C", 0.3333, 0.5, 0.2301], ["C", 0.5, 0.8333, 0.2301], ["C", 0.5, 0.3333, 0.2301], ["C", 0.6667, 0.6667, 0.2301], ["C", 0.8333, 0.0, 0.2301], ["C", 0.6667, 0.1667, 0.2301], ["C", 0.8333, 0.5, 0.2301], ["C", 0.0, 0.8333, 0.2301], ["C", 0.0, 0.3333, 0.2301], ["H", 0.1667, 0.6667, 0.2531], ["H", 0.3333, 0.0, 0.2531], ["H", 0.1667, 0.1667, 0.2531], ["H", 0.3333, 0.5, 0.2531], ["H", 0.5, 0.8333, 0.2531], ["H", 0.5, 0.3333, 0.2531], ["H", 0.6667, 0.6667, 0.2531], ["H", 0.8333, 0.0, 0.2531], ["H", 0.6667, 0.1667, 0.2531], ["H", 0.8333, 0.5, 0.2531], ["H", 0.0, 0.8333, 0.2531], ["H", 0.0, 0.3333, 0.2531], ["O", 0.3853, 0.6222, 0.9074], ["O", 0.1274, 0.3238, 0.7382], ["La", 0.2657, 0.738, 0.7928], ["O", 0.6693, 0.855, 0.9653], ["La", 0.6068, 0.477, 0.8577], ["O", 0.8987, 0.7696, 0.9008], ["O", 0.3314, 0.6666, 0.9636], ["O", 0.9966, 0.1008, 0.9054], ["O", 0.3537, 0.5781, 0.8048], ["O", 0.1722, 0.8697, 0.6915], ["O", 0.7664, 0.2639, 0.6888], ["O", 0.8342, 0.7959, 0.7846], ["La", 0.817, 0.7896, 0.7318], ["O", 0.583, 0.7256, 0.7445], ["O", 0.8264, 0.6765, 0.9636], ["La", 0.3352, 0.5332, 0.7231], ["O", 0.1475, 0.1457, 0.6852], ["La", 0.9815, 0.2915, 0.7785], ["O", 0.8306, 0.6741, 0.6272], ["La", 0.114, 0.2229, 0.8589], ["O", 0.512, 0.1366, 0.7399], ["O", 0.139, 0.5489, 0.6931], ["La", 0.3657, 0.8442, 0.9295], ["O", 0.3482, 0.6483, 0.624], ["O", 0.4943, 0.4912, 0.6242], ["O", 0.6039, 0.5006, 0.8055], ["O", 0.0711, 0.7582, 0.8119], ["O", 0.4795, 0.978, 0.625], ["O", 0.6654, 0.3244, 0.6254], ["La", 0.0747, 0.666, 0.7257], ["O", 0.509, 0.0254, 0.9634], ["O", 0.8689, 0.3194, 0.9114], ["O", 0.6635, 0.918, 0.908], ["La", 0.8692, 0.542, 0.9295], ["O", 0.8121, 0.5595, 0.7446], ["La", 0.63, 0.3837, 0.7195], ["O", 0.5271, 0.9171, 0.7871], ["O", 0.8026, 0.3174, 0.8022], ["O", 0.3094, 0.756, 0.7422], ["La", 0.2746, 0.7509, 0.6575], ["La", 0.8535, 0.5625, 0.7951], ["O", 0.361, 0.3153, 0.8513], ["La", 0.2634, 0.0875, 0.7212], ["La", 0.5687, 0.1466, 0.7924], ["O", 0.3132, 0.8232, 0.8494], ["La", 0.6056, 0.6727, 0.9317], ["O", 0.8498, 0.5334, 0.8505], ["O", 0.0854, 0.9765, 0.8518], ["O", 0.4177, 0.4789, 0.6828], ["O", 0.118, 0.2144, 0.8052], ["La", 0.3521, 0.6324, 0.8592], ["O", 0.4926, 0.4819, 0.9637], ["La", 0.8315, 0.3015, 0.8599], ["O", 0.2988, 0.1508, 0.9654], ["La", 0.4895, 0.2577, 0.936], ["O", 0.6778, 0.8543, 0.625], ["La", 0.5552, 0.9338, 0.7319], ["O", 0.1569, 0.8368, 0.6258], ["O", 0.8491, 0.1873, 0.6248], ["O", 0.6067, 0.7049, 0.8506], ["O", 0.1267, 0.6727, 0.9092], ["O", 0.1739, 0.8388, 0.9633], ["La", 0.0566, 0.7365, 0.8649], ["O", 0.3301, 0.04, 0.9068], ["O", 0.7678, 0.6041, 0.6882], ["La", 0.2658, 0.3179, 0.6469], ["O", 0.0786, 0.9195, 0.7468], ["O", 0.4989, 0.8359, 0.6837], ["O", 0.3294, 0.1739, 0.6249], ["O", 0.0042, 0.4996, 0.9646], ["O", 0.0197, 0.0404, 0.6236], ["La", 0.6157, 0.6696, 0.6591], ["O", 0.056, 0.5444, 0.7716], ["La", 0.8108, 0.9056, 0.873], ["La", 0.6101, 0.7452, 0.7981], ["O", 0.6876, 0.3444, 0.9648], ["O", 0.8191, 0.1023, 0.7455], ["O", 0.8625, 0.1087, 0.846], ["O", 0.1448, 0.3254, 0.9643], ["La", 0.0693, 0.9688, 0.7982], ["O", 0.9747, 0.0122, 0.9657], ["O", 0.0287, 0.5169, 0.625], ["O", 0.4223, 0.356, 0.742], ["La", 0.9524, 0.1926, 0.7044], ["O", 0.8291, 0.9342, 0.69], ["O", 0.6257, 0.4688, 0.9086], ["La", 0.0137, 0.9012, 0.6591], ["La", 0.3539, 0.0709, 0.8561], ["La", 0.0885, 0.9602, 0.9309], ["O", 0.3362, 0.1071, 0.8013], ["La", 0.6679, 0.0454, 0.655], ["O", 0.5887, 0.2257, 0.8479], ["La", 0.3646, 0.3526, 0.7927], ["La", 0.8226, 0.1009, 0.9382], ["O", 0.1134, 0.4407, 0.864], ["La", 0.1494, 0.4671, 0.9279], ["La", 0.8433, 0.4623, 0.655]]}, "structure_after_r2scan": {"lattice_angstrom": [[9.228, 5.328, 0.0], [-9.228, 5.328, 0.0], [0.0, 0.0, 46.506]], "sites_fractional": [["Si", 0.0092, 0.5061, 0.59], ["Si", 0.1658, 0.8341, 0.5906], ["Si", 0.0009, 0.0056, 0.5899], ["Si", 0.167, 0.3339, 0.5797], ["Si", 0.3378, 0.6649, 0.5887], ["Si", 0.3376, 0.1656, 0.5898], ["Si", 0.4994, 0.4947, 0.5894], ["Si", 0.669, 0.8356, 0.5903], ["Si", 0.4955, 0.9946, 0.59], ["Si", 0.6651, 0.3294, 0.5901], ["Si", 0.8323, 0.6666, 0.5913], ["Si", 0.8336, 0.1676, 0.5901], ["C", 0.1717, 0.6702, 0.5759], ["C", 0.3319, 0.9985, 0.5761], ["C", 0.1699, 0.1675, 0.5753], ["C", 0.3355, 0.4988, 0.5744], ["C", 0.5021, 0.8325, 0.5757], ["C", 0.5015, 0.3317, 0.5755], ["C", 0.6658, 0.6656, 0.5769], ["C", 0.8346, 0.0022, 0.576], ["C", 0.6651, 0.1636, 0.5763], ["C", 0.8361, 0.5002, 0.5774], ["C", 0.999, 0.835, 0.577], ["C", 0.9999, 0.3349, 0.5756], ["Si", 0.1676, 0.6683, 0.5355], ["Si", 0.3334, 0.9996, 0.5356], ["Si", 0.1674, 0.1661, 0.5341], ["Si", 0.3345, 0.5005, 0.5338], ["Si", 0.5005, 0.8337, 0.5354], ["Si", 0.5008, 0.3328, 0.5353], ["Si", 0.6669, 0.6664, 0.5359], ["Si", 0.8326, 0.9996, 0.5356], ["Si", 0.6657, 0.1653, 0.5358], ["Si", 0.8339, 0.5006, 0.5361], ["Si", 0.9991, 0.8331, 0.536], ["Si", 0.9987, 0.3334, 0.5343], ["C", 0.1667, 0.5, 0.5217], ["C", 0.3333, 0.8333, 0.5217], ["C", 0.1667, 1.0, 0.5217], ["C", 0.3333, 0.3333, 0.5217], ["C", 0.5, 0.6667, 0.5217], ["C", 0.5, 0.1667, 0.5217], ["C", 0.6667, 0.5, 0.5217], ["C", 0.8333, 0.8333, 0.5217], ["C", 0.6667, 1.0, 0.5217], ["C", 0.8333, 0.3333, 0.5217], ["C", 0.0, 0.6667, 0.5217], ["C", 0.0, 0.1667, 0.5217], ["Si", 0.1667, 0.5, 0.481], ["Si", 0.3333, 0.8333, 0.481], ["Si", 0.1667, 1.0, 0.481], ["Si", 0.3333, 0.3333, 0.481], ["Si", 0.5, 0.6667, 0.481], ["Si", 0.5, 0.1667, 0.481], ["Si", 0.6667, 0.5, 0.481], ["Si", 0.8333, 0.8333, 0.481], ["Si", 0.6667, 1.0, 0.481], ["Si", 0.8333, 0.3333, 0.481], ["Si", 0.0, 0.6667, 0.481], ["Si", 0.0, 0.1667, 0.481], ["C", 0.1667, 0.6667, 0.4674], ["C", 0.3333, 0.0, 0.4674], ["C", 0.1667, 0.1667, 0.4674], ["C", 0.3333, 0.5, 0.4674], ["C", 0.5, 0.8333, 0.4674], ["C", 0.5, 0.3333, 0.4674], ["C", 0.6667, 0.6667, 0.4674], ["C", 0.8333, 0.0, 0.4674], ["C", 0.6667, 0.1667, 0.4674], ["C", 0.8333, 0.5, 0.4674], ["C", 0.0, 0.8333, 0.4674], ["C", 0.0, 0.3333, 0.4674], ["Si", 0.1667, 0.6667, 0.4268], ["Si", 0.3333, 0.0, 0.4268], ["Si", 0.1667, 0.1667, 0.4268], ["Si", 0.3333, 0.5, 0.4268], ["Si", 0.5, 0.8333, 0.4268], ["Si", 0.5, 0.3333, 0.4268], ["Si", 0.6667, 0.6667, 0.4268], ["Si", 0.8333, 0.0, 0.4268], ["Si", 0.6667, 0.1667, 0.4268], ["Si", 0.8333, 0.5, 0.4268], ["Si", 0.0, 0.8333, 0.4268], ["Si", 0.0, 0.3333, 0.4268], ["C", 1.0, 0.5, 0.4134], ["C", 0.1667, 0.8333, 0.4134], ["C", 0.0, 0.0, 0.4134], ["C", 0.1667, 0.3333, 0.4134], ["C", 0.3333, 0.6667, 0.4134], ["C", 0.3333, 0.1667, 0.4134], ["C", 0.5, 0.5, 0.4134], ["C", 0.6667, 0.8333, 0.4134], ["C", 0.5, 1.0, 0.4134], ["C", 0.6667, 0.3333, 0.4134], ["C", 0.8333, 0.6667, 0.4134], ["C", 0.8333, 0.1667, 0.4134], ["Si", 1.0, 0.5, 0.3727], ["Si", 0.1667, 0.8333, 0.3727], ["Si", 0.0, 0.0, 0.3727], ["Si", 0.1667, 0.3333, 0.3727], ["Si", 0.3333, 0.6667, 0.3727], ["Si", 0.3333, 0.1667, 0.3727], ["Si", 0.5, 0.5, 0.3727], ["Si", 0.6667, 0.8333, 0.3727], ["Si", 0.5, 1.0, 0.3727], ["Si", 0.6667, 0.3333, 0.3727], ["Si", 0.8333, 0.6667, 0.3727], ["Si", 0.8333, 0.1667, 0.3727], ["C", 0.1667, 0.6667, 0.3591], ["C", 0.3333, 0.0, 0.3591], ["C", 0.1667, 0.1667, 0.3591], ["C", 0.3333, 0.5, 0.3591], ["C", 0.5, 0.8333, 0.3591], ["C", 0.5, 0.3333, 0.3591], ["C", 0.6667, 0.6667, 0.3591], ["C", 0.8333, 0.0, 0.3591], ["C", 0.6667, 0.1667, 0.3591], ["C", 0.8333, 0.5, 0.3591], ["C", 0.0, 0.8333, 0.3591], ["C", 0.0, 0.3333, 0.3591], ["H", 0.1667, 0.6667, 0.3361], ["H", 0.3333, 0.0, 0.3361], ["H", 0.1667, 0.1667, 0.3361], ["H", 0.3333, 0.5, 0.3361], ["H", 0.5, 0.8333, 0.3361], ["H", 0.5, 0.3333, 0.3361], ["H", 0.6667, 0.6667, 0.3361], ["H", 0.8333, 0.0, 0.3361], ["H", 0.6667, 0.1667, 0.3361], ["H", 0.8333, 0.5, 0.3361], ["H", 0.0, 0.8333, 0.3361], ["H", 0.0, 0.3333, 0.3361], ["Si", 0.9999, 0.5015, 0.9998], ["Si", 0.1674, 0.832, 0.9987], ["Si", 0.998, 0.0008, 0.0002], ["Si", 0.1619, 0.3281, 0.9991], ["Si", 0.3299, 0.6629, 0.9991], ["Si", 0.327, 0.1625, 0.999], ["Si", 0.4945, 0.4938, 0.9992], ["Si", 0.6616, 0.833, 0.0001], ["Si", 0.4983, 0.0008, 0.9983], ["Si", 0.6696, 0.3374, 0.9995], ["Si", 0.8311, 0.6692, 0.9987], ["Si", 0.8324, 0.1683, 0.0097], ["C", 0.1659, 0.666, 0.0134], ["C", 0.3327, 0.9994, 0.0129], ["C", 0.1641, 0.1653, 0.0137], ["C", 0.3292, 0.4962, 0.0129], ["C", 0.4962, 0.8334, 0.0129], ["C", 0.4982, 0.3294, 0.0128], ["C", 0.6629, 0.6657, 0.0128], ["C", 0.8305, 0.9992, 0.0143], ["C", 0.6643, 0.1671, 0.0134], ["C", 0.8336, 0.503, 0.0131], ["C", 0.9996, 0.834, 0.0126], ["C", 0.9997, 0.3349, 0.0144], ["Si", 0.1666, 0.6671, 0.0537], ["Si", 0.3329, 0.9992, 0.0534], ["Si", 0.1671, 0.1665, 0.0539], ["Si", 0.3327, 0.4991, 0.0535], ["Si", 0.4981, 0.8326, 0.0535], ["Si", 0.4996, 0.3328, 0.0535], ["Si", 0.6654, 0.6659, 0.0535], ["Si", 0.833, 0.9991, 0.0553], ["Si", 0.665, 0.1665, 0.055], ["Si", 0.8334, 0.5015, 0.0537], ["Si", 0.0006, 0.8333, 0.0534], ["Si", 0.0011, 0.3346, 0.0552], ["C", 0.1667, 0.5, 0.0676], ["C", 0.3333, 0.8333, 0.0676], ["C", 0.1667, 1.0, 0.0676], ["C", 0.3333, 0.3333, 0.0676], ["C", 0.5, 0.6667, 0.0676], ["C", 0.5, 0.1667, 0.0676], ["C", 0.6667, 0.5, 0.0676], ["C", 0.8333, 0.8333, 0.0676], ["C", 0.6667, 1.0, 0.0676], ["C", 0.8333, 0.3333, 0.0676], ["C", 0.0, 0.6667, 0.0676], ["C", 0.0, 0.1667, 0.0676], ["Si", 0.1667, 0.5, 0.1083], ["Si", 0.3333, 0.8333, 0.1083], ["Si", 0.1667, 1.0, 0.1083], ["Si", 0.3333, 0.3333, 0.1083], ["Si", 0.5, 0.6667, 0.1083], ["Si", 0.5, 0.1667, 0.1083], ["Si", 0.6667, 0.5, 0.1083], ["Si", 0.8333, 0.8333, 0.1083], ["Si", 0.6667, 1.0, 0.1083], ["Si", 0.8333, 0.3333, 0.1083], ["Si", 0.0, 0.6667, 0.1083], ["Si", 0.0, 0.1667, 0.1083], ["C", 0.1667, 0.6667, 0.1218], ["C", 0.3333, 0.0, 0.1218], ["C", 0.1667, 0.1667, 0.1218], ["C", 0.3333, 0.5, 0.1218], ["C", 0.5, 0.8333, 0.1218], ["C", 0.5, 0.3333, 0.1218], ["C", 0.6667, 0.6667, 0.1218], ["C", 0.8333, 0.0, 0.1218], ["C", 0.6667, 0.1667, 0.1218], ["C", 0.8333, 0.5, 0.1218], ["C", 0.0, 0.8333, 0.1218], ["C", 0.0, 0.3333, 0.1218], ["Si", 0.1667, 0.6667, 0.1624], ["Si", 0.3333, 0.0, 0.1624], ["Si", 0.1667, 0.1667, 0.1624], ["Si", 0.3333, 0.5, 0.1624], ["Si", 0.5, 0.8333, 0.1624], ["Si", 0.5, 0.3333, 0.1624], ["Si", 0.6667, 0.6667, 0.1624], ["Si", 0.8333, 0.0, 0.1624], ["Si", 0.6667, 0.1667, 0.1624], ["Si", 0.8333, 0.5, 0.1624], ["Si", 0.0, 0.8333, 0.1624], ["Si", 0.0, 0.3333, 0.1624], ["C", 1.0, 0.5, 0.1758], ["C", 0.1667, 0.8333, 0.1758], ["C", 0.0, 0.0, 0.1758], ["C", 0.1667, 0.3333, 0.1758], ["C", 0.3333, 0.6667, 0.1758], ["C", 0.3333, 0.1667, 0.1758], ["C", 0.5, 0.5, 0.1758], ["C", 0.6667, 0.8333, 0.1758], ["C", 0.5, 1.0, 0.1758], ["C", 0.6667, 0.3333, 0.1758], ["C", 0.8333, 0.6667, 0.1758], ["C", 0.8333, 0.1667, 0.1758], ["Si", 1.0, 0.5, 0.2166], ["Si", 0.1667, 0.8333, 0.2166], ["Si", 0.0, 0.0, 0.2166], ["Si", 0.1667, 0.3333, 0.2166], ["Si", 0.3333, 0.6667, 0.2166], ["Si", 0.3333, 0.1667, 0.2166], ["Si", 0.5, 0.5, 0.2166], ["Si", 0.6667, 0.8333, 0.2166], ["Si", 0.5, 1.0, 0.2166], ["Si", 0.6667, 0.3333, 0.2166], ["Si", 0.8333, 0.6667, 0.2166], ["Si", 0.8333, 0.1667, 0.2166], ["C", 0.1667, 0.6667, 0.2301], ["C", 0.3333, 0.0, 0.2301], ["C", 0.1667, 0.1667, 0.2301], ["C", 0.3333, 0.5, 0.2301], ["C", 0.5, 0.8333, 0.2301], ["C", 0.5, 0.3333, 0.2301], ["C", 0.6667, 0.6667, 0.2301], ["C", 0.8333, 0.0, 0.2301], ["C", 0.6667, 0.1667, 0.2301], ["C", 0.8333, 0.5, 0.2301], ["C", 0.0, 0.8333, 0.2301], ["C", 0.0, 0.3333, 0.2301], ["H", 0.1667, 0.6667, 0.2531], ["H", 0.3333, 0.0, 0.2531], ["H", 0.1667, 0.1667, 0.2531], ["H", 0.3333, 0.5, 0.2531], ["H", 0.5, 0.8333, 0.2531], ["H", 0.5, 0.3333, 0.2531], ["H", 0.6667, 0.6667, 0.2531], ["H", 0.8333, 0.0, 0.2531], ["H", 0.6667, 0.1667, 0.2531], ["H", 0.8333, 0.5, 0.2531], ["H", 0.0, 0.8333, 0.2531], ["H", 0.0, 0.3333, 0.2531], ["O", 0.3883, 0.6147, 0.9075], ["O", 0.1146, 0.2795, 0.7426], ["La", 0.267, 0.7098, 0.791], ["O", 0.6697, 0.851, 0.9654], ["La", 0.6169, 0.4591, 0.8602], ["O", 0.8971, 0.7543, 0.8995], ["O", 0.3298, 0.6592, 0.964], ["O", 0.9962, 0.082, 0.9049], ["O", 0.353, 0.551, 0.8038], ["O", 0.1381, 0.8105, 0.6894], ["O", 0.7647, 0.2567, 0.6871], ["O", 0.8406, 0.7789, 0.7834], ["La", 0.8234, 0.7522, 0.7314], ["O", 0.5818, 0.6768, 0.7425], ["O", 0.8284, 0.6731, 0.9636], ["La", 0.3239, 0.4799, 0.7252], ["O", 0.1384, 0.1091, 0.6852], ["La", 0.9765, 0.2589, 0.7848], ["O", 0.8278, 0.6668, 0.6268], ["La", 0.1251, 0.194, 0.8591], ["O", 0.4908, 0.0789, 0.7284], ["O", 0.1307, 0.4832, 0.6932], ["La", 0.3674, 0.8298, 0.9293], ["O", 0.3464, 0.6425, 0.6229], ["O", 0.4789, 0.4793, 0.6241], ["O", 0.6114, 0.4852, 0.8065], ["O", 0.0707, 0.7242, 0.812], ["O", 0.4814, 0.9763, 0.6249], ["O", 0.6592, 0.3226, 0.6249], ["La", 0.0648, 0.6112, 0.7258], ["O", 0.5115, 0.0187, 0.963], ["O", 0.8791, 0.3092, 0.914], ["O", 0.6721, 0.9171, 0.9074], ["La", 0.868, 0.5317, 0.9306], ["O", 0.7988, 0.5138, 0.743], ["La", 0.6104, 0.3604, 0.7143], ["O", 0.5223, 0.8812, 0.7826], ["O", 0.7799, 0.2793, 0.8048], ["O", 0.3047, 0.6985, 0.7391], ["La", 0.2587, 0.7186, 0.6574], ["La", 0.8501, 0.5294, 0.7955], ["O", 0.3739, 0.2889, 0.8486], ["La", 0.2566, 0.0403, 0.7211], ["La", 0.5828, 0.1175, 0.7783], ["O", 0.3173, 0.7971, 0.8486], ["La", 0.6035, 0.6596, 0.9326], ["O", 0.855, 0.508, 0.8512], ["O", 0.1025, 0.9559, 0.8507], ["O", 0.4314, 0.4303, 0.6854], ["O", 0.1274, 0.1804, 0.806], ["La", 0.3545, 0.6087, 0.8591], ["O", 0.489, 0.4809, 0.9645], ["La", 0.8391, 0.2808, 0.8634], ["O", 0.3112, 0.1512, 0.964], ["La", 0.4962, 0.2319, 0.9323], ["O", 0.6776, 0.8462, 0.6255], ["La", 0.5552, 0.8778, 0.7276], ["O", 0.1565, 0.8278, 0.6258], ["O", 0.8415, 0.1829, 0.6248], ["O", 0.6088, 0.6877, 0.8502], ["O", 0.1249, 0.6587, 0.9101], ["O", 0.1746, 0.8321, 0.9637], ["La", 0.0629, 0.7206, 0.865], ["O", 0.3191, 0.0112, 0.9055], ["O", 0.7706, 0.6019, 0.6867], ["La", 0.2561, 0.2875, 0.65], ["O", 0.0882, 0.8587, 0.748], ["O", 0.4873, 0.7926, 0.6796], ["O", 0.3285, 0.1655, 0.6244], ["O", 0.0034, 0.493, 0.9652], ["O", 0.0193, 0.036, 0.6243], ["La", 0.6017, 0.6511, 0.6592], ["O", 0.0481, 0.5054, 0.7724], ["La", 0.8086, 0.8899, 0.8729], ["La", 0.6116, 0.7142, 0.7978], ["O", 0.6833, 0.3366, 0.9646], ["O", 0.7935, 0.1174, 0.75], ["O", 0.8776, 0.0965, 0.8444], ["O", 0.1334, 0.3124, 0.9648], ["La", 0.0808, 0.9371, 0.7981], ["O", 0.9783, 0.0038, 0.9656], ["O", 0.0313, 0.5124, 0.6248], ["O", 0.4144, 0.3012, 0.7435], ["La", 0.9382, 0.1832, 0.7085], ["O", 0.7957, 0.9253, 0.6981], ["O", 0.6228, 0.4627, 0.9108], ["La", 0.0047, 0.8749, 0.6577], ["La", 0.38, 0.0535, 0.8544], ["La", 0.089, 0.9418, 0.9307], ["O", 0.3612, 0.0778, 0.8], ["La", 0.6629, 0.0316, 0.6551], ["O", 0.5974, 0.2244, 0.8709], ["La", 0.3728, 0.3202, 0.7948], ["La", 0.8291, 0.0851, 0.9387], ["O", 0.1216, 0.4098, 0.8676], ["La", 0.1475, 0.4534, 0.9273], ["La", 0.8397, 0.449, 0.6539]]}, "definitions": "The barrier for holes is the channel's valence edge less the insulator's, and that for electrons is the insulator's conduction edge less the channel's. By our own rule, the glass's valence edge passes over one filled level for every 20 anions, which in oxides usually puts it 0.2 to 0.7 eV under the highest, and with nitrogen can put it further. Its conduction edge passes over up to as many empty levels that are spread over fewer than ten atoms.", "notes_on_the_results": {"known_limit": "Against 12 measured cases on GaN and SiC, ten of this method's conduction edges were within about 0.8 eV, as often high as low. MgO's was about 3 eV too low, and that of an oxide of Al and Ti 1.5 eV too high. So a change in the barrier for electrons between insulators was no better than predicting none. "}, "run_times": ["r²SCAN and HSE06 on the channel's crystal (8 atoms): 8 s on 16 vCPUs (Intel Xeon).", "melt, quench and vibrations of the glass with PET-MAD, 6 runs (90 atoms): 837 to 2,904 s each on 4 vCPUs (AMD EPYC, Intel Xeon).", "r²SCAN relaxation of the glass in the DFT code, 6 runs (90 atoms): 275 to 450 s each on 16 vCPUs (AMD EPYC, Intel Xeon).", "levels of the glass in the DFT code, once with HSE06 and twice with dielectric-dependent PBE0, 6 runs (90 atoms): 260 to 976 s each on 16 vCPUs (AMD EPYC, Intel Xeon).", "melt and quench of the insulator on the channel with PET-MAD, 10 runs (265 atoms): 684 to 1,823 s each on 16 vCPUs (AMD EPYC, Intel Xeon).", "r²SCAN relaxation of the stack in the DFT code, 10 runs (361 atoms): 187 to 464 s each on 16 vCPUs (AMD EPYC, Intel Xeon)."]}